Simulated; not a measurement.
{"formula": "CdGeAs0.5P1.5", "space_group": "I-42d", "property": "random alloy", "of": {"alloy": "CdGe(As1-xPx)2", "x": 0.75}, "method": {"name": "r²SCAN+rVV10 on a special quasirandom cell of 96 atoms, at 0 K and without the entropy of mixing; the gap is HSE06's without spin–orbit coupling, self-consistent on one k-point, plus what a dense mesh adds in the end members, and with degenerate band edges averaged", "program": "The DFT code, and icet 4.0 for the arrangement", "known_error": "In our tests on 14 alloys of tetrahedral semiconductors, the gap (with spin–orbit coupling, where that was calculated) was on average 0.2 eV narrower than the measured one (mostly at low temperature); outside the nitrides the bowing was on average 0.1 eV off, and usually too small; and six alloys' interaction parameters lay on average 0.03 eV from those fitted to phase diagrams, usually above."}, "notes": ["The distances are means over each shared site's 4 nearest atoms.", "Coordinates of k are in the reciprocal axes of the conventional cell."], "structure": {"cell": {"a": 5.794, "c": 10.895}, "sites": [["Cd", "4a", 0, 0, 0], ["Ge", "4b", 0, 0, 0.5], [{"As": 0.25, "P": 0.75}, "8d", 0.2818, 0.25, 0.125]], "relaxed_in": "r²SCAN+rVV10", "starting_structure": "one between the relaxed CdGeAs2 and CdGeP2, both begun in the structure of CdGeAs2, which is a calculated one from the Materials Project"}, "values": {"band_gap_eV": 1.41, "band_gap_with_spin_orbit_eV": 1.4, "gap_type": "direct", "valence_top_at": "Γ", "conduction_bottom_at": "Γ", "gaps_to_the_conduction_edge_at_other_points_eV": {"zone-boundary point k = (0.5, 0.5, 0)": 1.78}, "bowing_at_this_x_eV": 0.15, "end_members_gaps_in_this_structure_eV": {"CdGeAs2": 0.52, "CdGeP2": 1.75}, "mixing_energy_meV_per_atom": 3.3, "interaction_parameter_eV_per_shared_site": 0.035, "formation_energy_eV_per_atom": -0.147, "density_g_per_cm3": 4.89, "volume_Å3_per_atom": 22.86, "volume_above_vegards_law_percent": -0.1, "mean_nearest_neighbour_distances_Å": {"Cd–As": 2.62, "Cd–P": 2.56, "Ge–As": 2.42, "Ge–P": 2.34}}, "ground_state": {"method": "r²SCAN+rVV10", "program": "dft", "energy_above_hull_meV_per_atom": 3}, "notes_on_the_results": {"notes": ["The structure is the supercell's average, in CdGeAs2's symmetry, and the atoms lie up to 0.15 Å from its sites. A learned potential took the relaxation's first steps, and DFT finished it.", "The formation energy is relative to hcp Cd, diamond Ge, black P (measured enthalpies usually start from red P or else from white P, which lies higher) and grey As."]}, "run_times": {"this_property": ["r²SCAN+rVV10 single point, 5 runs (8 atoms): from 4 s (75 k-points, light settings) to 9 s (256 k-points) on 4 vCPUs (AMD EPYC), summing to 35 s.", "r²SCAN+rVV10 relaxation (8 atoms, 200 k-points, 5 steps): 9 s on 16 vCPUs (AMD EPYC).", "r²SCAN+rVV10 single point with band energies, 3 runs (8 atoms, 147 k-points): from 8 s (bands at 3 k-points) to 13 s (bands at 70 k-points) on 4 vCPUs (AMD EPYC), summing to 30 s.", "The learned potential PET-MAD, first guess at the structure, which DFT may not use (8 atoms): 19 s on 4 vCPUs (AMD EPYC).", "r²SCAN+rVV10 single point, 4 runs (8 atoms): from 10 s (245 k-points) to 14 s (96 k-points) on 4 vCPUs (AMD EPYC), summing to 46 s.", "r²SCAN+rVV10 relaxation (8 atoms, 75 k-points, 5 steps): 11 s on 4 vCPUs (AMD EPYC).", "r²SCAN+rVV10 relaxation (96 atoms, 2×2×2 k-mesh, 4 steps): 2.1 min on 16 vCPUs (AMD EPYC).", "r²SCAN+rVV10 single point with band energies, 4 runs (8 atoms): from 8 s (75 k-points, bands at 8 k-points) to 12 s (75 k-points, bands at 38 k-points) on 4 vCPUs (AMD EPYC), summing to 38 s.", "r²SCAN+rVV10 single point with band energies (96 atoms, 1 k-point, bands at 3 k-points): 32 s on 16 vCPUs (AMD EPYC).", "The learned potential PET-MAD, relaxations of the shaken end members, with the choice of their supercell (96 atoms): 58 s on 4 vCPUs (AMD EPYC).", "HSE06 single point with band energies, 4 runs (8 atoms, bands at 4 k-points): from 15 s (12 k-points) to 30 s (75 k-points) on 16 vCPUs (AMD EPYC), summing to 94 s.", "icet and the learned potential PET-MAD, search for a special quasirandom structure, and its relaxation to start DFT from (96 atoms): 59 s on 4 vCPUs (AMD EPYC).", "r²SCAN+rVV10+SOC single point with band energies, 2 runs (8 atoms, 12 k-points, bands at 4 k-points): 18 to 24 s each on 4 vCPUs (AMD EPYC).", "r²SCAN+rVV10+SOC single point with band energies (96 atoms, 1 k-point, bands at 1 k-point): 1.7 min on 16 vCPUs (AMD EPYC).", "HSE06 single point with unfolded bands (96 atoms, 1 k-point, bands at 2 k-points): 20 min on 32 vCPUs (AMD EPYC).", "Together these used 13 vCPU-hours.", "Its runs, timed or not, include those on its pure end members."]}}